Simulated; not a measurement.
{"formula": "AgNi5Se8", "space_group": "F-43m", "property": "magnetocrystalline anisotropy and orbital moments", "method": {"name": "r²SCAN with spin–orbit coupling, by second variation with a local stand-in for r²SCAN's exchange–correlation kernel in the spins' response", "program": "dft", "known_error": "We haven't tested its orbital moments against measurements."}, "notes": ["Orbital moments are means over a site's atoms, within atomic spheres, in second variation, and positive where parallel to the atom's spin.", "The finest k-mesh has 216 points, with 148 empty bands and a smearing of 0.1 eV.", "The remaining notes are on the crystal's structure and ground state.", "Without a U, r²SCAN can turn an insulating sulfide or selenide with moments into a metal, as r²SCAN did GaV₄S₈ in our tests, though most such metals had no gap in HSE06 either.", "r²SCAN can give a metal moments that are too large, or that the real one lacks, and can choose the wrong order."], "structure": {"cell": {"a": 10.173}, "sites": [["Ag", "4a", 0, 0, 0], ["Ni", "4c", 0.25, 0.25, 0.25], ["Ni", "16e", 0.6248, 0.6248, 0.6248], ["Se", "16e", 0.384, 0.384, 0.384], ["Se", "16e", 0.8589, 0.8589, 0.8589]], "relaxed_in": "r²SCAN", "starting_structure": "a calculated one from the Alexandria database"}, "values": {"anisotropy_constant_MJ_per_m3": null, "spin_magnetisation_T": 0.06, "orbital_moments_μB": {"spins along a": {"Ni1": 0.067, "Ni2": 0.033, "Se1": 0.002}}}, "ground_state": {"method": "r²SCAN", "program": "dft", "energy_above_hull_meV_per_atom": 32, "magnetic_order": "ferrimagnetic"}, "notes_on_the_results": {"notes": ["In the calculated order, spins are parallel out to 3.60 Å, and opposed in all of the Ni1–Ni2 pairs at 4.22 Å. An element's sites are numbered as they come in the structure. The real crystal's pattern can be another.", "Spin–orbit coupling is added to the collinear state by second variation. In r²SCAN the spin moments within atomic spheres are Ni1 −0.74, Ni2 0.58, Se1 −0.04 μB.", "The crystal and its order are cubic, so to second order in the coupling no direction is favoured. The fourth-order constant that is left isn't calculated. In a metal it is usually some hundredths of a MJ/m³, but can be much more where an atom has a large orbital moment."]}, "run_times": {"this_property": ["r²SCAN single point with force-theorem magnetic anisotropy (14 atoms, 6×6×6 k-mesh, spin-polarised): 72 s on 16 vCPUs (AMD EPYC)."]}}